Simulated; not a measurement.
{"formula": "Y6AsP2Te3", "space_group": "C2/m", "property": "plasma frequency and Fermi velocity", "method": {"name": "r²SCAN+rVV10", "program": "The DFT code and BoltzTraP2 26.3.1", "known_error": "In our tests on 28 metals, its plasma frequencies missed the measured ones by 13% in the median and were mostly too high, most of all in the magnets Fe and FeSn, at 1.7 and 2.6 times the measured."}, "notes": ["BoltzTraP2 interpolated the bands from 553 irreducible k-points. The sums over the Fermi surface are at 300 K, without spin–orbit coupling. The plasma frequency is Drude's, unscreened. All electrons are taken to have one mean free path λ, which isn't calculated. Correlations that make electrons heavier are left out."], "structure": {"cell": {"a": 7.163, "b": 12.401, "c": 7.423, "beta": 108.79}, "sites": [["Y", "4i", 0.2683, 0, 0.7877], ["Y", "8j", 0.241, 0.1695, 0.2133], ["As", "2a", 0, 0, 0], ["P", "4g", 0, 0.3331, 0], ["Te", "2d", 0, 0.5, 0.5], ["Te", "4h", 0, 0.165, 0.5]], "relaxed_in": "r²SCAN+rVV10", "starting_structure": "a calculated one from the Alexandria database"}, "values": {"plasma_frequency_eV": 3.84, "rms_fermi_velocity_1e5_m_per_s": 6.2, "resistivity_times_mean_free_path_1e-16_ohm_m2": 21.4, "lowest_plasma_frequency_eV": 2.64, "highest_plasma_frequency_eV": 4.32, "resistivity_times_mean_free_path_along_best_axis_1e-16_ohm_m2": 16.8, "resistivity_times_mean_free_path_along_worst_axis_1e-16_ohm_m2": 44.3}, "ground_state": {"method": "r²SCAN+rVV10", "program": "dft", "energy_above_hull_meV_per_atom": 15, "magnetic_order": "none"}, "notes_on_the_results": {"notes": ["The plasma frequency is 4.32 eV along b, 4.31 along a and 2.64 normal to the ab plane, with a root mean square of 3.84. On their own k-mesh, these sums have 0.38 states per eV and atom at the Fermi level.", "The resistivity times λ is 16.8 × 10⁻¹⁶ Ω m² along b, 17.3 along a and 44.3 normal to the ab plane, with a harmonic mean of 21.4."]}, "run_times": {"this_property": ["r²SCAN+rVV10 single point with band energies, 5 runs (12 atoms, 160 k-points): from 14 s (bands at 77 k-points) to 27 s (bands at 320 k-points) on 16 vCPUs (AMD EPYC), summing to 1.9 min.", "BoltzTraP2, band interpolation and Boltzmann transport, 3 runs (12 atoms, 4 bands): from 3 s (77 irreducible k-points) to 4 s (553 irreducible k-points) on 4 vCPUs (AMD EPYC), summing to 11 s.", "Together these used 32 vCPU-minutes."]}}